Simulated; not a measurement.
{"property": "migration barrier of a dopant or an impurity", "host": "Ru", "host_structure": "hcp", "guest": "Cu", "defect": "Cu on a site of Ru, paired with a vacancy of Ru", "definition": "The highest point of the lowest path that was found on which the guest can travel without end in at least one direction, counted from the defect's lowest form (a form is a relaxed local minimum). As for diffusion in equilibrium, the path needn't pass through that form, though a guest that starts there has to get out of it first. Only paths on which the vacancy stays within 3.8 Å of the guest's site count, so the path has any way that the vacancy needs round the guest as well as their exchange. It leaves out the energy to form the vacancy.", "method": "Plane-wave PAW DFT in our DFT code, on the host's r²SCAN lattice, with the supercell fixed and all atoms free. Forms were relaxed from many starts and joined by climbing-image elastic bands, in r²SCAN at 420 eV, in 96 sites with 2×2×2 k-points. In all it took 8 relaxations and 17 bands in r²SCAN. r²SCAN's barrier is from single points on the deciding structures, at 520 eV with 4×4×4 k-points. It has no spin polarisation. There is no zero-point, thermal, spin–orbit or added dispersion term.", "known_errors": "r²SCAN missed 10 measured activation energies of solutes in Cu and Al by 0.23 eV on average (at worst 0.56 too low). No other host was checked. The search can miss a lower form or path. A second one, with other random starts and twice the effort, moved 3 of 97 barriers by over 0.1 eV. VASP, on the same structures, came within 0.02 eV of 18 r²SCAN barriers of closed-shell defects in hosts with a gap, on average, and 0.11 at worst.", "migration_barrier_eV": {"r2SCAN": 2.1}, "r2SCAN_barrier_is_for_travel": "in all three dimensions", "highest_hop_in_which_the_guest_moves": {"top_over_the_lowest_form_eV": {"r2SCAN": 1.29}, "top_over_its_own_lower_end_in_r2SCAN_as_relaxed_eV": 1.21}, "diffusion_by_thermal_vacancies": {"about": "The activation energy is the formation energy, less the binding (positive if they attract), plus the migration barrier, all in r²SCAN.", "r2SCAN_vacancy_formation_eV": 2.89, "r2SCAN_binding_of_the_lowest_pair_eV": 0.24, "r2SCAN_activation_energy_eV": 4.75}, "directions": {"about": "These are r²SCAN's as relaxed, and those by extent count from form A. Directions and planes are in the conventional cell, and stand for their equivalents, which together may span more dimensions than one path does. All but the lowest had a lighter search, and so are upper bounds.", "r2SCAN_barriers_by_extent_of_travel_eV": {"in all three dimensions": 1.99}}, "path": {"about": "Structures and energies here are r²SCAN's as relaxed, before the final single points, and energies count from form A. A letter stands for all of a form's copies by symmetry, and a hop may be taken either way. Up to five of the lowest forms are listed, with those on the path. Other atoms than those named may lie well off their sites.", "forms": {"A": {"r2SCAN_energy_eV": 0.0, "is": "Cu on a site of Ru, with a site of Ru empty 2.7 Å from its own. Nearest to the guest are 11 Ru at 2.64 to 2.77 Å."}, "B": {"r2SCAN_energy_eV": -0.11, "is": "Cu on a site of Ru, with a site of Ru empty 2.6 Å from its own. Nearest to the guest are 11 Ru at 2.62 to 2.72 Å."}, "C": {"r2SCAN_energy_eV": 0.2, "is": "Cu on a site of Ru, with a site of Ru empty 3.8 Å from its own. Nearest to the guest are 12 Ru at 2.63 to 2.72 Å."}}, "hops": [{"hop": 1, "between": ["B", "A"], "largest_moves": "Ru by 2.6 Å", "r2SCAN_energies_along_it_eV": [-0.11, 0.43, 1.43, 1.99, 1.44, 0.44, 0.05], "is_the_highest": true}, {"hop": 2, "between": ["B", "B"], "largest_moves": "Cu by 2.6 Å", "r2SCAN_energies_along_it_eV": [-0.11, 0.19, 0.86, 1.1, 0.82, 0.19, -0.11]}], "a_sequence_of_hops_that_repeats": [1, 1, 2], "at_the_highest_saddle": "Nearest to the guest are 11 Ru at 2.47 to 2.87 Å."}, "r2SCAN_as_relaxed_by_sites_in_the_supercell_eV": {"96": 2.1}, "structures": {"about": "The cells are the host's r²SCAN ones. The atoms are those within 4.5 Å of the guest, in Å from it, as r²SCAN relaxed them. The saddle needn't lie beside the lowest form.", "space_group": "P6_3/mmc (194)", "conventional_cell_ang": [[2.704, 0.0, 0.0], [-1.352, 2.342, 0.0], [0.0, 0.0, 4.261]], "supercell_ang": [[10.817, 0.0, 0.0], [-5.408, 9.368, 0.0], [0.0, 0.0, 12.784]], "lowest_form": ["Cu 0.00 0.00 0.00", "Ru -0.03 1.55 -2.14", "Ru -1.35 -0.79 -2.13", "Ru -1.35 -0.79 2.13", "Ru -0.03 1.55 2.14", "Ru 1.34 -0.81 -2.14", "Ru 1.34 -0.81 2.14", "Ru 1.36 2.31 0.00", "Ru -2.70 -0.02 0.00", "Ru 2.72 -0.04 0.00", "Ru -1.34 -2.37 0.00", "Ru 1.37 -2.41 0.00", "Ru -2.67 1.56 -2.11", "Ru -2.67 1.56 2.12", "Ru 2.70 1.53 -2.13", "Ru 2.70 1.53 2.13", "Ru 0.00 -3.15 -2.13", "Ru 0.00 -3.15 2.13", "Ru 0.00 -0.02 -4.25", "Ru 0.00 -0.02 4.25"], "highest_saddle": ["Cu 0.00 0.00 0.00", "Ru 1.43 -1.66 1.13", "Ru 0.10 1.45 -2.09", "Ru -1.27 2.25 0.07", "Ru -1.24 -0.92 -2.08", "Ru -2.61 -0.14 0.08", "Ru 0.11 1.39 2.21", "Ru 1.43 -0.95 -2.02", "Ru -1.17 -0.94 2.19", "Ru 1.47 2.22 0.09", "Ru -1.19 -2.47 0.09", "Ru 2.86 -0.06 0.02", "Ru -2.60 1.42 -2.05", "Ru -2.60 1.41 2.21", "Ru 2.81 1.45 -2.06", "Ru 0.14 -3.24 -2.04", "Ru 2.82 1.42 2.21", "Ru 0.04 -3.34 2.28", "Ru 0.12 -0.14 -4.16", "Ru 0.14 -0.16 4.34", "Ru -1.25 3.78 -2.06"]}, "warnings_in_any_run_including_those_set_aside": {"cutoff_below_recommended": "The cutoff of 420 eV is below the recommended 500 eV.", "neb_end_point": "The last end point has a residual force of 0.19 eV/Å, so the barrier from this end point is underestimated."}, "run_times": ["a stretch of the search, which is many r²SCAN relaxations and elastic bands, in our DFT code, 3 runs (95 atoms): 919 to 6,252 s each on 16 vCPUs (AMD EPYC).", "r²SCAN single point, at the higher cutoff and on the finer mesh, in our DFT code, 7 runs (95 atoms): 256 to 349 s each on 16 vCPUs (AMD EPYC).", "r²SCAN relaxation and single point of a cell without the pair, in our DFT code, 3 runs (95 to 96 atoms): 325 to 405 s each on 16 vCPUs (AMD EPYC)."]}